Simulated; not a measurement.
{"formula": "C16H28N2O5S", "space_group": "P1", "property": "effective masses", "method": {"name": "r²SCAN+rVV10 without spin–orbit coupling or phonons, as the bare bands' conductivity masses, averaged over each edge's carriers at 300 K", "program": "The DFT code and BoltzTraP2 26.3.1"}, "notes": ["A carrier's mass is the harmonic mean over directions.", "The distance to the next band is the least at one k-point, among the states within 0.1 eV of the edge.", "A density-of-states mass gives the effective density of states at 300 K, and can lie under the conductivity mass where a band isn't parabolic.", "Values are capped at 50 mₑ. A heavier mass is only rough, and the interpolation's noise can make it far too light.", "Coordinates of k are in the reciprocal axes of the conventional cell.", "The remaining notes are on the crystal's structure and ground state.", "In a crystal of molecules, the gap in r²SCAN+rVV10 was typically 35 to 45% narrower than by G₀W₀ in our tests."], "caution": "The crystal's structure or ground state is in some doubt; see the notes after the results.", "structure": {"cell": {"a": 5.952, "b": 8.742, "c": 9.759, "alpha": 118.19, "beta": 93.89, "gamma": 96.07}, "sites": [["C", "1a", 0, 0, 0], ["C", "1a", -0.042, 0.376, 0.5613], ["C", "1a", 0.0333, 0.2764, 0.3997], ["C", "1a", 0.0417, 0.3062, 0.6687], ["C", "1a", 0.1245, 0.7583, 0.1438], ["C", "1a", 0.1528, 0.8593, 0.9355], ["C", "1a", 0.2253, 0.7812, 0.2992], ["C", "1a", 0.2823, 0.8405, 0.07], ["C", "1a", 0.4202, 0.9609, 0.5359], ["C", "1a", 0.4562, 0.7331, 0.0012], ["C", "1a", 0.5113, 0.3188, 0.1101], ["C", "1a", 0.5558, 0.8103, 0.4469], ["C", "1a", 0.7327, 0.4496, 0.1535], ["C", "1a", 0.7009, 0.372, 0.5455], ["C", "1a", 0.7595, 0.1893, 0.9433], ["C", "1a", 0.896, 0.0402, 0.876], ["H", "1a", -0.0164, 0.33, 0.3235], ["H", "1a", 0.0303, 0.0768, 0.8208], ["H", "1a", -0.0473, 0.1392, 0.3453], ["H", "1a", -0.0231, 0.368, 0.7813], ["H", "1a", -0.0145, 0.1641, 0.6108], ["H", "1a", 0.1023, 0.1197, 0.094], ["H", "1a", 0.0728, 0.6181, 0.0632], ["H", "1a", 0.1091, 0.7115, 0.3415], ["H", "1a", 0.2177, 0.278, 0.4085], ["H", "1a", 0.2835, 0.9022, 0.882], ["H", "1a", 0.228, 0.3286, 0.691], ["H", "1a", 0.3685, 0.9709, 0.1597], ["H", "1a", 0.3186, 0.9345, 0.6141], ["H", "1a", 0.3766, 0.3453, 0.0457], ["H", "1a", 0.4471, 0.3165, 0.2113], ["H", "1a", 0.5261, 0.0895, 0.6014], ["H", "1a", 0.5564, 0.7211, 0.4962], ["H", "1a", 0.7081, 0.5487, 0.1187], ["H", "1a", 0.7323, 0.8555, 0.4429], ["H", "1a", 0.6531, 0.4466, 0.4874], ["H", "1a", 0.6168, 0.2359, 0.473], ["H", "1a", 0.6365, 0.4256, 0.6587], ["H", "1a", 0.69, 0.2189, 0.852], ["H", "1a", 0.8001, 0.5126, 0.2776], ["H", "1a", 0.7859, 0.9243, 0.7819], ["H", "1a", 0.8637, 0.9609, 0.0519], ["H", "1a", 0.8657, 0.6598, 0.8299], ["H", "1a", 0.9692, 0.8176, 0.1625], ["O", "1a", 0.2733, 0.961, 0.4142], ["O", "1a", 0.4384, 0.721, 0.2898], ["O", "1a", 0.576, 0.1509, 0.0129], ["O", "1a", 0.8934, 0.3428, 0.0654], ["O", "1a", 0.9817, 0.6721, 0.5419], ["N", "1a", 0.0307, 0.6886, 0.8166], ["N", "1a", 0.5863, 0.6452, 0.9348], ["S", "1a", 0.1028, 0.6059, 0.6374]], "relaxed_in": "r²SCAN+rVV10", "starting_structure": "a measured one from the Crystallography Open Database"}, "values": {"electron_mass_mₑ": 5.9, "electron_masses_by_direction_mₑ": {"at 3° from [1−1−1]": 2.8, "at 27° from [111]": 8.9, "at 8° from [01−1]": 26}, "electron_density_of_states_mass_mₑ": 6.1, "effective_density_of_conduction_states_at_300_K_per_cm3": 3.8e+20, "conduction_bottom_at": "zone-boundary point k = (0.5, −0.5, 0.5)", "distance_to_the_next_conduction_band_eV": 0.12, "hole_mass_mₑ": "over 50", "hole_masses_by_direction_mₑ": {"at 19° from b": "over 50", "at 4° from [1−1−1]": "over 50", "at 28° from [111]": "over 50"}, "hole_density_of_states_mass_mₑ": 23, "effective_density_of_valence_states_at_300_K_per_cm3": 2.7e+21, "valence_top_at": "near k = (0.31, 0.55, −0.3)", "distance_to_the_next_valence_band_eV": 0.44}, "ground_state": {"method": "r²SCAN+rVV10", "program": "dft", "energy_above_hull_meV_per_atom": 203, "magnetic_order": "none"}, "notes_on_the_results": {"notes": ["The valence band comes within 0.02 eV of its top at the zone-boundary point k = (0.5, −0.5, 0.5) too.", "Holes, whose edge lies at a point near k = (0.31, 0.55, −0.3): 76 mₑ at 19° from b, 180 at 4° from [1−1−1] and 300 at 28° from [111], with a harmonic mean of 140. Their band comes within 0.02 eV of that edge at the zone-boundary point k = (0.5, −0.5, 0.5), where the gap counts as direct. Their density-of-states mass, with all bands and valleys, is 22.9 mₑ. At the edge's own wavevector, the next band lies 0.53 eV lower. Among the states within 0.1 eV of the edge, that vertical distance falls to about 0.44 eV.", "The remaining notes are on the crystal's structure and ground state.", "The crystal's relaxation moved far from the starting structure.", "Its volume ends 6% smaller than in the measured structure from which it began. The calculation leaves out thermal and zero-point expansion."], "on_the_method": {"known_error": "We have no test on crystals of molecules or on bands as narrow as its electrons' and holes', whose masses depend strongly on the functional, and whose real carriers often hop as small polarons."}}, "run_times": {"this_property": ["r²SCAN+rVV10 single point with band energies, 6 runs (52 atoms, 24 k-points): from 10 s (bands at 1 k-point) to 80 s (bands at 320 k-points) on 16 vCPUs, summing to 4.2 min.", "BoltzTraP2, band interpolation and Boltzmann transport (52 atoms, 5 bands, 352 irreducible k-points): 7 s on 4 vCPUs (AMD EPYC).", "Together these used 68 vCPU-minutes."]}}